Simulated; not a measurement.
{"formula": "VPd6Sn", "space_group": "P4/mmm", "property": "plasma frequency and Fermi velocity", "method": {"name": "r²SCAN", "program": "The DFT code and BoltzTraP2 26.3.1", "known_error": "In our tests on 28 metals, its plasma frequencies missed the measured ones by 13% in the median and were mostly too high, most of all in the magnets Fe and FeSn, at 1.7 and 2.6 times the measured."}, "notes": ["BoltzTraP2 interpolated the bands from 540 irreducible k-points. The sums over the Fermi surface are at 300 K, without spin–orbit coupling. The plasma frequency is Drude's, unscreened. All electrons are taken to have one mean free path λ, which isn't calculated. Correlations that make electrons heavier are left out.", "These are the figures of the magnetic order that is given, and can change much with that order.", "The remaining notes are on the crystal's structure and ground state.", "r²SCAN can give a metal moments that are too large, or that the real one lacks, and can choose the wrong order."], "values": {"plasma_frequency_eV": 2.69, "rms_fermi_velocity_1e5_m_per_s": 3.31, "resistivity_times_mean_free_path_1e-16_ohm_m2": 25.4, "lowest_plasma_frequency_eV": 2.07, "highest_plasma_frequency_eV": 2.94, "resistivity_times_mean_free_path_along_best_axis_1e-16_ohm_m2": 22.1, "resistivity_times_mean_free_path_along_worst_axis_1e-16_ohm_m2": 36.6}, "structure": {"cell": {"a": 3.943, "c": 7.871}, "sites": [["V", "1a", 0, 0, 0], ["Pd", "1c", 0.5, 0.5, 0], ["Pd", "1d", 0.5, 0.5, 0.5], ["Pd", "4i", 0, 0.5, 0.2408], ["Sn", "1b", 0, 0, 0.5]], "relaxed_in": "r²SCAN", "starting_structure": "a calculated one from the Alexandria database"}, "ground_state": {"method": "r²SCAN", "program": "dft", "energy_above_hull_meV_per_atom": 3, "magnetic_order": "antiferromagnetic"}, "notes_on_the_results": {"notes": ["The plasma frequency is 2.94 eV in the ab plane and 2.07 along c, with a root mean square of 2.69. On their own k-mesh, these sums have 0.39 states per eV and atom at the Fermi level.", "The resistivity times λ is 22.1 × 10⁻¹⁶ Ω m² in the ab plane and 36.6 along c, with a harmonic mean of 25.4."]}, "run_times": {"this_property": ["r²SCAN single point with band energies, 11 runs (16 atoms, 392 k-points, spin-polarised): from 32 s (bands at 40 k-points) to 98 s (bands at 160 k-points) on 16 vCPUs (AMD EPYC), summing to 12 min.", "BoltzTraP2, band interpolation and Boltzmann transport, 4 runs (16 atoms): from 4 s (24 bands, 100 irreducible k-points) to 7 s (24 bands, 540 irreducible k-points) on 4 vCPUs (AMD EPYC), summing to 21 s.", "Together these used 3.2 vCPU-hours."]}}